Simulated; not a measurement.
{"formula": "ScIn2Ga", "space_group": "P4/mmm", "property": "orbital make-up of the electronic states", "method": {"name": "r²SCAN, with Löwdin's projections of the states", "program": "our DFT code", "known_error": "In our tests on 61 crystals, our DFT code and VASP agreed within 0.05 eV on a centre and 1 point on a share nine times in ten, but another choice of orbitals often changes a share by 10 to 60% of itself, and typically moves a centre by 0.1 eV, or by 0.3 for an early metal's d and 0.7 for a metal's p."}, "notes": ["Our DFT code projects the states on free atoms' orbitals, made orthogonal by Löwdin's method, and our own script averages over energy, so counts and shares are approximate.", "A shell's centre is the mean energy of the middle 80% of its filled states, over all its element's atoms, and its marks are the means around their 10% and 90% points. Its count includes its share of the bonds, so a formally empty shell has one too.", "Energies are from the Fermi level, and states are counted down to −17 eV. A shell may have gaps between its marks, so its centre is a mean and needn't be a level. Weight in a distant band can pull a mark far out, and the centre too.", "Densities of states are of both spins, and are converged to about 5%, except beside narrow peaks and in dips. Those at the Fermi level are averaged over about 0.1 eV, so beside a steep edge they take in its tail.", "The rest of the states lies in shells that aren't named, such as most elements' outer s, or in no orbital, as between the atoms. Most metals' empty p shells aren't projected on, so their neighbours' counts and shares take in part of that weight.", "The d shell of Sc is wide enough to take in part of the neighbours' states, so its weight in the filled states and at the Fermi level can be too high.", "These states are calculated without spin–orbit coupling, which would split In 5p."], "structure": {"cell": {"a": 4.321, "c": 4.462}, "sites": [["Sc", "1a", 0, 0, 0], ["In", "2e", 0, 0.5, 0.5], ["Ga", "1c", 0.5, 0.5, 0]], "relaxed_in": "r²SCAN", "starting_structure": "a calculated one from the Alexandria database"}, "values": {"filled_shells": {"Sc 3d": {"electrons_per_atom": 2.0, "centre_eV": -1.89, "lower_mark_eV": -5.5, "upper_mark_eV": -0.3}, "In 5s": {"electrons_per_atom": 1.1, "centre_eV": -5.84, "lower_mark_eV": -9.4, "upper_mark_eV": -1.9}, "In 5p": {"electrons_per_atom": 2.1, "centre_eV": -3.72, "lower_mark_eV": -8.2, "upper_mark_eV": -0.9}, "Ga 4s": {"electrons_per_atom": 1.2, "centre_eV": -5.98, "lower_mark_eV": -9.3, "upper_mark_eV": -1.7}, "Ga 4p": {"electrons_per_atom": 2.1, "centre_eV": -3.31, "lower_mark_eV": -7.7, "upper_mark_eV": -0.9}}, "states_at_the_fermi_level_per_eV_per_atom": 0.45, "mean_states_per_eV_per_atom_in_ranges_from_the_fermi_level": {"−1.5 to 0 eV": 0.43, "−0.3 to 0 eV": 0.45, "0 to 0.3 eV": 0.4, "0 to 1.5 eV": 0.49}, "shares_at_the_fermi_level_percent": {"Sc 3d": 37, "In 5p": 26, "Ga 4p": 14, "In 5s": 10, "Ga 4s": 9, "the rest": 4}, "states_at_the_fermi_level_per_eV_per_atom_of_its_element": {"Sc 3d": 0.66, "In 5s": 0.09, "In 5p": 0.23, "Ga 4s": 0.16, "Ga 4p": 0.25}}, "ground_state": {"method": "r²SCAN", "program": "our DFT code", "energy_above_hull_meV_per_atom": 39, "magnetic_order": "none"}, "notes_on_the_results": {"notes": ["Within 1.5 eV of the Fermi level the density of states, per eV and atom and averaged over about 0.1 eV, is highest (0.86) at the upper end of that range. Within 1.5 eV of the Fermi level it is lowest (0.33) at −0.60 eV."]}, "run_times": {"this_property": ["Our DFT code, r²SCAN single point with density of states (4 atoms, 8×8×8 k-mesh, 15×15×15 k-mesh for the density of states): 20 s on 4 vCPUs (AMD EPYC)."]}}